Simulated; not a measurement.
{"film": "amorphous In–Ga–Zn oxide (In:Ga:Zn = 4:1:1)", "defect": "one added H", "method": "Plane-wave PAW DFT in VASP 6.6.1, with the potentials In_d, Ga_d_GW, Zn, O and H, at 450 eV, in a periodic amorphous cell of about 72 metal atoms, made self-consistent at the one k-point (¼, ¼, ¼). Each run begins with a rough one in PBEsol, which in a charged cell gives a BRMIX warning, as it starts from neutral atoms. Every run is a single point at a structure that r²SCAN relaxed in our DFT code, in a cell that a learned potential had quenched. A defect's structure is a minimum from a search about one site. It needn't be the lowest there, nor its charge the stable one. The cell has one defect for about 100 O, and a uniform background cancels any charge. Its O are matched to the perfect film's by the least movement, which also names any vacant site, and a distance from the defect is from the nearest of that site and its H. The O K edge is the absorption of X-rays by one O's 1s electron, in the dipole approximation, as the mean of three polarisations. The cell is made self-consistent, without spin, with a whole 1s electron or half of one taken from that O and from the cell, in the meta-GGA r²SCAN or LAK. With that density held, the empty levels are found at four special k-points. A line's energy is its level, plus the cost in total energy of the whole hole in the same functional, plus one constant for each method, which puts crystalline ZnO's highest peak at 537.6 eV, the median of seven published spectra, which span 1.1 eV. Lines are Gaussians, 1 eV wide at half height, and there are no vibrations or excitations of a second electron. Everything is for 528 to 548 eV. The edge is where the cross-section first reaches 0.25 Mb, the mean energy is weighted by it, and a peak is a maximum that stands out by 3% of the highest. An initial-state shift is the depth of r²SCAN's 1s level with no hole, less the mean in the perfect cell. For that, the levels of the half of the atoms that lie furthest from the defect are aligned with the perfect cell's. The O is the hydroxyl's, or at a vacancy the one within 4 Å whose level the vacancy changes most, up or down. It's compared with the O at the same site of the perfect film. A film's spectrum would be the mean over all its O. The initial-state shifts aren't corrected for the charged defect's periodic images or background. In, Ga and Zn count as bonded to O within 2.65, 2.35 and 2.5 Å, and to H within 2.45, 2.2 and 2.25, and H to O within 1.3.", "film's_making": "The film is modelled by 7 cubic, periodic and stoichiometric cells of 174 atoms, with no surface and no hydrogen of their own. A learned potential cooled each from a melt, at 10 K/ps from 1,900 to 700 K, at no pressure. 1 more of this film's cells was dropped for beginning to crystallise. r²SCAN relaxed the cells to zero pressure, though a cube keeps a shear stress of about 1 GPa, and aged them: it put a vacancy (neutral, and +2) or a proton at each O, or a hydride beside each metal atom, relaxed, undid that and relaxed again, and kept any form that was over 0.04 eV lower with no O–O or metal–metal bond. A wider search can still find lower ones. A sputtered or ALD film isn't made so, and its structure may differ.", "known_errors": "At three sites in r²SCAN with a whole hole, a 3×3×3 mesh in place of the four k-points changed the cross-section by 1% on average, and moved the edge and peaks by at most 0.1 eV, though a faint peak can come or go. No larger cell was tried, and no second code has repeated a spectrum.", "lab_check": "Six measured peaks of crystalline β-Ga₂O₃, In₂O₃ and Mg(OH)₂ were compared with our nearest ones. On the scale that we had fixed beforehand, from the highest peaks of ZnO and MgO, r²SCAN's with a whole hole were 1.0 eV off on average, or 30% of the peaks' spacing, which misses our bar of 15%. That matched different peaks of MgO, so after seeing the spectra we set the scale here on ZnO alone. On it the miss is 0.5 eV (15%) with a whole hole in either functional, which is no fresh test. Half a hole does as well on the oxides, but gives no separate first peak in the hydroxide. The heights weren't checked, and we found no measured spectrum of a film like these or of a defect.", "series": "O K edges: added H atoms in amorphous In–Ga–Zn oxide (In:Ga:Zn = 4:1:1)", "cell": {"name": "cell 6, site 173", "atoms_with_no_defect": "In48 Ga12 Zn12 O102", "side_Å": 13.17, "film's_density_g/cm³": 6.37}, "charge": "+1", "hydrogen_is": "a hydroxyl", "atoms_within_4_Å_of_the_defect_or_described_below,_by_their_numbers_in_this_cell,_xyz_in_Å": "H 174: 0.00 0.00 0.00; O 104: 0.42 0.15 0.86; O 79: -0.57 -0.15 -2.12; Zn 70: -0.73 1.91 1.31; Zn 64: 0.04 -1.52 1.99; In 35: 2.50 0.54 0.08; Ga 59: 0.02 -1.88 -1.77; O 90: 1.74 -1.68 -0.98; O 173: -2.20 1.49 0.01; Ga 51: -1.97 0.99 -1.80; O 130: 1.71 1.95 -1.22; O 126: -1.91 -1.61 1.71; O 167: -0.79 -2.99 -0.63; In 29: -3.26 0.11 1.31; O 166: -1.97 1.21 2.77; O 127: 2.65 1.91 1.68; O 114: -1.31 2.69 -2.16; O 73: 0.89 -3.27 1.70; O 97: -3.65 -1.17 -0.31; O 142: 0.14 -0.84 3.83", "about_this_form": ["A wider search in r²SCAN has since found a lower form at this site and charge."], "O": "atom 104", "is": "a hydroxyl's O", "neighbours_(and_how_many_O_each_metal_has)": "Zn at 2.06 Å (4 O), Zn at 2.15 Å (4 O), In at 2.25 Å (6 O); H at 0.973 Å", "from_the_defect_Å": 0.97, "in_the_perfect_film": "Zn at 1.90 Å (4 O), Zn at 1.94 Å (4 O), In at 2.07 Å (5 O)", "moved_from_there_Å": 0.17, "initial-state_shift_in_r²SCAN_eV": 1.27, "of_which_the_change_from_the_perfect_film_eV": 1.91, "absorption_in_the_perfect_film": {"cross-section_in_Mb_at_every_0.5_eV_from_528_eV": {"r²SCAN, whole hole": "0.00 0.00 0.00 0.01 0.03 0.07 0.16 0.29 0.39 0.47 0.65 0.83 0.87 0.87 0.77 0.66 0.71 0.80 0.87 0.87 0.79 0.65 0.53 0.48 0.46 0.46 0.44 0.40 0.36 0.32 0.31 0.33 0.39 0.46 0.47 0.45 0.44 0.42 0.39 0.36 0.36", "r²SCAN, half a hole": "0.00 0.00 0.01 0.02 0.06 0.13 0.23 0.31 0.36 0.46 0.63 0.73 0.82 0.90 0.80 0.76 0.82 0.94 1.03 1.07 0.98 0.83 0.70 0.64 0.63 0.63 0.58 0.50 0.43 0.39 0.38 0.42 0.49 0.52 0.52 0.51 0.50 0.47 0.43 0.42 0.41", "LAK, whole hole": "0.00 0.00 0.00 0.01 0.03 0.09 0.19 0.31 0.41 0.50 0.69 0.83 0.86 0.84 0.73 0.65 0.71 0.78 0.83 0.83 0.75 0.62 0.50 0.45 0.44 0.44 0.42 0.38 0.34 0.31 0.32 0.34 0.40 0.45 0.46 0.44 0.41 0.40 0.38 0.36 0.35"}, "peaks_in_eV_(and_Mb)": {"r²SCAN, whole hole": "534.3 (0.88), 537.2 (0.88), 544.8 (0.47)", "r²SCAN, half a hole": "534.4 (0.90), 537.4 (1.07), 544.7 (0.52)", "LAK, whole hole": "534.2 (0.86), 537.3 (0.84), 544.8 (0.46)"}, "edge_eV": {"r²SCAN, whole hole": 531.35, "r²SCAN, half a hole": 531.11, "LAK, whole hole": 531.25}, "mean_energy_eV": {"r²SCAN, whole hole": 538.57, "r²SCAN, half a hole": 538.77, "LAK, whole hole": 538.48}}, "absorption_with_the_defect": {"cross-section_in_Mb_at_every_0.5_eV_from_528_eV": {"r²SCAN, whole hole": "0.00 0.00 0.00 0.00 0.00 0.00 0.00 0.00 0.01 0.04 0.09 0.20 0.41 0.73 1.16 1.55 1.51 1.17 1.06 1.10 0.97 0.84 0.79 0.75 0.68 0.54 0.43 0.43 0.46 0.47 0.46 0.45 0.39 0.34 0.31 0.31 0.37 0.42 0.46 0.46 0.42", "r²SCAN, half a hole": "0.00 0.00 0.00 0.00 0.00 0.00 0.00 0.00 0.02 0.05 0.11 0.20 0.31 0.41 0.64 0.98 1.12 1.09 1.12 1.18 1.21 1.22 1.21 1.19 1.01 0.74 0.61 0.60 0.61 0.62 0.64 0.61 0.50 0.41 0.37 0.40 0.45 0.50 0.54 0.55 0.50", "LAK, whole hole": "0.00 0.00 0.00 0.00 0.00 0.00 0.00 0.00 0.01 0.04 0.10 0.20 0.43 0.79 1.22 1.58 1.51 1.14 1.00 1.06 0.98 0.82 0.72 0.69 0.66 0.55 0.43 0.41 0.44 0.45 0.45 0.44 0.40 0.34 0.31 0.31 0.36 0.42 0.44 0.45 0.42"}, "peaks_in_eV_(and_Mb)": {"r²SCAN, whole hole": "535.7 (1.60), 537.4 (1.10)", "r²SCAN, half a hole": "536.0 (1.12), 538.5 (1.22), 543.0 (0.64), 547.3 (0.55)", "LAK, whole hole": "535.7 (1.62), 537.5 (1.07), 542.8 (0.45)"}, "edge_eV": {"r²SCAN, whole hole": 533.64, "r²SCAN, half a hole": 533.71, "LAK, whole hole": 533.63}, "mean_energy_eV": {"r²SCAN, whole hole": 539.2, "r²SCAN, half a hole": 539.89, "LAK, whole hole": 539.14}}, "change_from_the_perfect_film_eV": {"edge": {"r²SCAN, whole hole": 2.29, "r²SCAN, half a hole": 2.59, "LAK, whole hole": 2.38}, "mean energy": {"r²SCAN, whole hole": 0.63, "r²SCAN, half a hole": 1.12, "LAK, whole hole": 0.67}}, "run_times": ["r²SCAN ground state, with core levels and field gradients, in VASP, 2 runs (174 to 175 atoms): 760 to 996 s each on 16 vCPUs (AMD EPYC, Intel Xeon).", "r²SCAN single point with a core hole, and its absorption at that density, in VASP, 2 runs (174 to 175 atoms): 1,948 to 2,303 s each on 16 vCPUs (AMD EPYC).", "r²SCAN single point with half a core hole, and its absorption at that density, in VASP, 2 runs (174 to 175 atoms): 3,068 to 3,923 s each on 16 vCPUs (Intel Xeon).", "LAK single point with a core hole, and its absorption at that density, in VASP, 2 runs (174 to 175 atoms): 2,003 to 3,129 s each on 16 vCPUs (AMD EPYC).", "LAK ground state, with core levels and field gradients, in VASP, 2 runs (174 to 175 atoms): 663 to 721 s each on 16 vCPUs (AMD EPYC, Intel Xeon)."]}